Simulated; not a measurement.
{"formula": "Rb3Y3NbS8", "space_group": "R-3m", "property": "refractive index and optical absorption", "method": {"name": "r²SCAN+rVV10 by independent particles, moved to HSE06's gap, without excitons, local fields, phonons or spin–orbit coupling", "program": "dft", "known_error": "We have no test on magnets, and in our tests on 54 other crystals with direct gaps over 1.2 eV, it missed the refractive index measured below the gap by 3% on average."}, "notes": ["The onsets share the error of HSE06's gap. In our one test on a magnet of a 4d or 5d metal HSE06's gap was about 2 eV wider than the measured one, and in 44 magnetic insulators of 3d metals it missed by 0.7 eV on average.", "The remaining notes are on the crystal's structure and ground state.", "Without a U, the gap in r²SCAN+rVV10 of a compound with moments on an open d shell can be several times too narrow.", "r²SCAN+rVV10 can choose the wrong magnetic order, or give one to a crystal that really has none."], "caution": "Some of these results are doubtful; see the notes after them.", "values": {"refractive_index_at_long_wavelengths": 2.27, "electronic_permittivity": 5.13, "refractive_index_at_589_nm": 2.31, "refractive_index_at_589_nm_by_polarisation": {"across c": 2.37, "along c": 2.17}, "birefringence_at_long_wavelengths": 0.198, "birefringence_at_589_nm": 0.228, "abbe_number": null, "onset_of_direct_absorption_at_1_per_μm_eV": 1.44, "onset_above_band_gap_eV": 0.16, "onset_of_direct_absorption_at_10_per_μm_eV": 1.5, "direct_absorption_at_589_nm_per_μm": 0.15, "efficiency_of_an_ideal_solar_cell_0.5_μm_thick_by_direct_absorption_percent": 18.5}, "structure": {"cell": {"a": 7.849, "c": 23.24}, "sites": [["Rb", "9d", 0.5, 0, 0.5], ["Y", "9e", 0.5, 0, 0], ["Nb", "3a", 0, 0, 0], ["S", "6c", 0, 0, 0.2684], ["S", "18h", 0.1558, 0.8442, 0.0612]], "relaxed_in": "r²SCAN+rVV10", "starting_structure": "a calculated one from the Alexandria database"}, "ground_state": {"method": "r²SCAN+rVV10", "program": "dft", "energy_above_hull_meV_per_atom": 68, "magnetic_order": "antiferromagnetic", "kind_of_order_is_decided_in_this_method": false}, "notes_on_the_results": {"notes": ["Every transition is moved up by 0.94 eV, which makes the least direct gap 1.44 eV, as in HSE06. The band gap in HSE06 is 1.28 eV, and without phonons nothing is absorbed between the two.", "The transition across r²SCAN+rVV10's least direct gap is weak: its Kane energy 2|p|²/m is 0.02 eV, as a mean over polarisations (0.00 across c and 0.05 along c). The first transition at that point whose mean Kane energy is 1 eV or more lies 1.92 eV higher. But absorption is strong just above that gap, so the transition across the least direct gap doesn't describe the edge.", "The polarisations' onsets lie close together: their spread, from where one reaches 1 per μm to where all do, is 0.01 eV.", "Up to 8 eV, the mean ε₂, smoothed by 0.1 eV, has 5 peaks, of which the lowest in energy and the most prominent are 1.4 at 1.5 eV, 3.2 at 3.7 eV, 5.3 at 5.2 eV and 6.4 at 7.4 eV.", "Light of 589 nm lies above the direct gap, so the index there is the real part of a complex one, which we haven't tested and which can change fast with the wavelength. The mean index rises by 0.0626 from 656 to 486 nm, for an Abbe number of 20.9, which doesn't count, since the crystal absorbs at or near those wavelengths.", "Sunlight (AM1.5G) offers 36.5 mA/cm² above the band gap of 1.28 eV, of which a film 500 nm thick on a mirror, with no reflection at its front, absorbs 20.8 by direct transitions. With only the radiative loss of a perfect absorber with that gap, a film's efficiency would be 18.5%. That is as uncertain as the absorption near the edge.", "The shift exceeds the gap that it corrects, so the strength of the absorption near the edge is uncertain. Where that absorption is strong, the index is uncertain too, even at long wavelengths. In a magnet one shift for all transitions is crude, and those within an ion's own shell, which colour many such crystals, are missing.", "The order of its spins splits polarisations that the given structure makes alike, so the spread of the onsets is unsure, and the birefringence may owe something to that order.", "HSE06 can hold up moments and open a false gap in a compound of a 4d or 5d metal that is really a metal, as many ruthenates and molybdates are.", "The remaining notes are on the crystal's structure and ground state.", "The magnetic order is undecided, since the lowest states are too close to rank with confidence. The spins lie 7.8 Å or more apart and hardly couple, so they would be paramagnetic at all but the lowest temperatures.", "The gap depends on the order: in r²SCAN+rVV10 and on the same k-points, another state, with a net moment of 1.0 μB per formula unit, has a gap that is 0.09 eV narrower."]}, "run_times": {"this_property": ["HSE06 single point with band energies (30 atoms, 15 k-points, bands at 10 k-points, spin-polarised): 3.0 min on 32 vCPUs (Intel Xeon).", "r²SCAN+rVV10 single point with independent-particle optics (30 atoms, 64 k-points, 308 bands, k·p interpolation between the k-points, spin-polarised): 12 min on 16 vCPUs (Intel Xeon).", "r²SCAN+rVV10 single point with independent-particle optics (30 atoms, 64 k-points, 1 k-point for the optics, 78 empty bands, spin-polarised): 1.9 min on 16 vCPUs (Intel Xeon).", "Together these used 5.4 vCPU-hours."]}}